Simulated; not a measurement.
{"formula": "La4RuPd2", "space_group": "C2/m", "property": "plasma frequency and Fermi velocity", "method": {"name": "r²SCAN", "program": "The DFT code and BoltzTraP2 26.3.1", "known_error": "In our tests on 28 metals, its plasma frequencies missed the measured ones by 13% in the median and were mostly too high, most of all in the magnets Fe and FeSn, at 1.7 and 2.6 times the measured."}, "notes": ["BoltzTraP2 interpolated the bands from 2254 irreducible k-points. The sums over the Fermi surface are at 300 K, without spin–orbit coupling. The plasma frequency is Drude's, unscreened. All electrons are taken to have one mean free path λ, which isn't calculated. Correlations that make electrons heavier are left out."], "structure": {"cell": {"a": 13.731, "b": 4.068, "c": 8.754, "beta": 126.1}, "sites": [["La", "4i", 0.0689, 0, 0.3669], ["La", "4i", 0.3277, 0, 0.9125], ["Ru", "2a", 0, 0, 0], ["Pd", "4i", 0.3824, 0, 0.3161]], "relaxed_in": "r²SCAN", "starting_structure": "a calculated one from the Alexandria database"}, "values": {"plasma_frequency_eV": 3.06, "rms_fermi_velocity_1e5_m_per_s": 3.97, "resistivity_times_mean_free_path_1e-16_ohm_m2": 21.8, "lowest_plasma_frequency_eV": 2.83, "highest_plasma_frequency_eV": 3.29, "resistivity_times_mean_free_path_along_best_axis_1e-16_ohm_m2": 19.1, "resistivity_times_mean_free_path_along_worst_axis_1e-16_ohm_m2": 24.3}, "ground_state": {"method": "r²SCAN", "program": "dft", "energy_above_hull_meV_per_atom": 31, "magnetic_order": "none"}, "notes_on_the_results": {"notes": ["The plasma frequency is 3.29 eV at 8° from the normal to the bc plane, 3.04 along b and 2.83 at 8° from c, with a root mean square of 3.06. On their own k-mesh, these sums have 0.64 states per eV and atom at the Fermi level.", "The resistivity times λ is 19.1 × 10⁻¹⁶ Ω m² at 5° from the normal to the bc plane, 22.7 along b and 24.3 at 5° from c, with a harmonic mean of 21.8."]}, "run_times": {"this_property": ["r²SCAN single point with band energies, 8 runs (7 atoms, 240 k-points): from 12 s (bands at 119 k-points) to 28 s (bands at 1,127 k-points) on 16 vCPUs (AMD EPYC), summing to 2.9 min.", "BoltzTraP2, band interpolation and Boltzmann transport, 4 runs (7 atoms, 5 bands): from 2 s (119 irreducible k-points) to 16 s (2,254 irreducible k-points) on 4 vCPUs (AMD EPYC), summing to 25 s.", "Together these used 47 vCPU-minutes."]}}